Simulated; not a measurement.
{"formula": "Y2Ni15Ru2", "space_group": "R-3m", "property": "plasma frequency and Fermi velocity", "method": {"name": "r²SCAN", "program": "The DFT code and BoltzTraP2 26.3.1", "known_error": "In our tests on 28 metals, its plasma frequencies missed the measured ones by 13% in the median and were mostly too high, most of all in the magnets Fe and FeSn, at 1.7 and 2.6 times the measured."}, "notes": ["BoltzTraP2 interpolated the bands from 5253 irreducible k-points. The sums over the Fermi surface are at 300 K, without spin–orbit coupling. The plasma frequency is Drude's, unscreened. All electrons are taken to have one mean free path λ, which isn't calculated. Correlations that make electrons heavier are left out.", "These are the figures of the magnetic order that is given, and can change much with that order.", "The remaining notes are on the crystal's structure and ground state.", "r²SCAN can give a metal moments that are too large, or that the real one lacks, and can choose the wrong order."], "caution": "The crystal's structure or ground state is in some doubt; see the notes after the results.", "values": {"plasma_frequency_eV": 2.82, "rms_fermi_velocity_1e5_m_per_s": 2.0, "resistivity_times_mean_free_path_1e-16_ohm_m2": 15.6, "lowest_plasma_frequency_eV": 2.66, "highest_plasma_frequency_eV": 3.12, "resistivity_times_mean_free_path_along_best_axis_1e-16_ohm_m2": 13.7, "resistivity_times_mean_free_path_along_worst_axis_1e-16_ohm_m2": 16.7, "spin_polarisation_of_current_percent": 41}, "structure": {"cell": {"a": 8.276, "c": 12.114}, "sites": [["Y", "6c", 0, 0, 0.3438], ["Ni", "9d", 0.5, 0, 0.5], ["Ni", "18f", 0.298, 0, 0], ["Ni", "18h", 0.1663, 0.8337, 0.4899], ["Ru", "6c", 0, 0, 0.0985]], "relaxed_in": "r²SCAN", "starting_structure": "a calculated one from the Alexandria database"}, "ground_state": {"method": "r²SCAN", "program": "dft", "energy_above_hull_meV_per_atom": 33, "magnetic_order": "ferromagnetic"}, "notes_on_the_results": {"notes": ["The plasma frequency is 2.66 eV in the ab plane and 3.12 along c, with a root mean square of 2.82.", "The resistivity times λ is 16.7 × 10⁻¹⁶ Ω m² in the ab plane and 13.7 along c, with a harmonic mean of 15.6.", "The mean plasma frequency is 2.37 eV for the majority spin and 1.54 eV for the minority spin, which add in squares. In these sums the two spins have 0.19 and 0.77 states per eV and atom, with root-mean-square velocities of 3.73 and 1.22 × 10⁵ m/s. With one relaxation time, the current's spin polarisation is 41%, in favour of the majority spin.", "The remaining notes are on the crystal's structure and ground state.", "The ground state leaves out spin–orbit coupling, which is strong on Ru, and can change or remove the moments, and with them the order and any gap."]}, "run_times": {"this_property": ["r²SCAN single point with band energies, 49 runs (19 atoms, 400 k-points, spin-polarised): from 44 s to 3.1 min (both of those: bands at 160 k-points) on 16 vCPUs, summing to 1.8 h.", "BoltzTraP2, band interpolation and Boltzmann transport, 5 runs (19 atoms): from 7 s (27 bands, 100 irreducible k-points) to 34 s (28 bands, 2,128 irreducible k-points) on 4 vCPUs (AMD EPYC), summing to 69 s.", "BoltzTraP2, band interpolation and Boltzmann transport (19 atoms, 28 bands, 5,253 irreducible k-points): 2.0 min on 32 vCPUs (Intel Xeon).", "Together these used 29 vCPU-hours."]}}